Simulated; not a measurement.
{"formula": "Y2Pd2Sn", "space_group": "Cmmm", "property": "Mössbauer parameters", "of": {"nucleus": "119Sn"}, "method": {"name": "r²SCAN", "program": "dft", "known_error": "In our tests its isomer shifts missed 27 measured ones by 0.12 mm/s on average, and its splittings were typically a quarter off, and too large for tin(II)."}, "notes": ["The parameters are for atoms at rest. Velocities are for the γ ray of 23.87 keV. The splitting has the sign of eQVzz, for the excited level's tabulated quadrupole moment Q of −132 mb (Stone, IAEA, INDC(NDS)-0833, 2021).", "The isomer shift is against CaSnO₃ or SnO₂, from the density at the nucleus by a straight line that is fitted to the measured shifts of 27 sites. How well it ranks similar crystals hasn't been tested.", "Spin–orbit coupling is left out, which can move the gradients at and beside Sn. In our tests it moved some heavy elements' by next to nothing, and Bi's in Bi₂Se₃ by over half."], "caution": "The crystal's structure or ground state is in some doubt; see the notes after the results.", "values": {"sites": {"Sn": {"isomer_shift_mm_per_s": 1.81, "quadrupole_splitting_mm_per_s": -1.42, "Vzz_1e21_V_per_m2": 16.9, "asymmetry": 0.25, "Vzz_axis": "along c"}}}, "structure": {"cell": {"a": 4.269, "b": 14.526, "c": 3.592}, "sites": [["Y", "4i", 0, 0.1314, 0], ["Pd", "4j", 0, 0.3093, 0.5], ["Sn", "2c", 0.5, 0, 0.5]], "relaxed_in": "r²SCAN", "starting_structure": "a calculated one from the Alexandria database"}, "ground_state": {"method": "r²SCAN", "program": "dft", "energy_above_hull_meV_per_atom": 17, "magnetic_order": "none"}, "notes_on_the_results": {"notes": ["By Löwdin's projections, Sn's valence shell holds 1.40 s and 3.09 p electrons, of which the p orbital along the axis of Vzz holds 0.90 electrons, and the two across it 1.10 each on average. These counts move charge from anions to cations, so they compare only between sites with like neighbours, and to about 0.03 electron. In our tests such counts followed large changes of a gradient, but not always those of about 10%. In a few test crystals an s electron was worth about +3.6 mm/s of shift, and a p electron −0.4.", "The remaining notes are on the crystal's structure and ground state.", "The crystal lies 17 meV per atom above another structure of this formula, one built by analogy with a form of Ce₂Pd₂Sn, in space group P4/mbm."]}, "run_times": {"this_property": ["r²SCAN single point with electric field gradients (5 atoms, 3,528 k-points): 12 s on 16 vCPUs (AMD EPYC).", "r²SCAN single point with electric field gradients (5 atoms, 1,650 k-points): 25 s on 4 vCPUs (AMD EPYC).", "r²SCAN single point (5 atoms, 768 k-points): 19 s on 4 vCPUs (AMD EPYC).", "Together these used 6.1 vCPU-minutes."]}}